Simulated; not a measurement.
{"defect": "a dangling bond on O, backed by one Al and one H", "passivant": "F in place of the O", "place": "1.9 Å into the amorphous Al₂O₃ from interface 2, monolayer WSe₂ over amorphous Al₂O₃", "stack": "amorphous Al₂O₃ on monolayer WSe₂", "series": ["one dangling bond's passivants (at H217, a dangling bond on O, backed by one Al and one H) in a stack of amorphous Al₂O₃ on monolayer WSe₂, by the passivant", "F in place of the O on the dangling bonds in a stack of amorphous Al₂O₃ on monolayer WSe₂"], "model": "The clean cell has 220 atoms and is 13.2 × 11.4 Å in the plane. It repeats 6 Å of monolayer WSe₂ and 13 Å of amorphous Al₂O₃, with no vacuum. The periodic stack alternates unstrained monolayer WSe₂ with amorphous Al₂O₃, whose outermost O atoms are 11 Å apart, across van der Waals gaps. The oxide's faces have 2.7 H atoms per nm², in six hydroxyl groups and one water molecule that is bound to Al. The oxide was melted and quenched alone, between flat walls, on the learned potential NEP89, and then annealed on the learned potential PET-MAD, while a restraint kept the film from polarising along the normal. This one was chosen from 8 that r²SCAN+rVV10 relaxed, by their energies, gaps, built-in fields and odd coordinations. r²SCAN+rVV10 aged it by keeping whichever of 126 local disturbances lowered it, and relaxed its atoms and its period. It is one model of many possible local structures.", "method": "Plane-wave PAW DFT in our DFT code, with waves that fade out about a cutoff of 510 eV and end at 561, the one k-point (¼, ¼, ¼) and 0.01 eV of Gaussian smearing. The meta-GGA r²SCAN and the screened hybrid HSE06 each relaxed all the atoms, at a fixed lattice. In this stack r²SCAN has rVV10 and HSE06 has D3(BJ), and the others have no dispersion. In the model that corrects for periodic images, the sheet has its bulk crystal's permittivities over one layer's spacing, and a further 0.6 Å of vacuum, with smoothed edges, parts it from the insulator on each side. That width was fitted to the far atoms' potentials in 58 charged states of such stacks with glasses, and in five with h-BN. The learned potential PET-MAD, which knows no charge, relaxed 10 starts of the bare defect and 12 with the passivant, and proposed their forms. Rough neutral single points, and then the relaxed states' orbitals, suggested which charges could be stable with the Fermi level between about -1.6 and 3.2 eV on HSE06's scale below. No charge past ±4 was tried, nor past ±2 in a cell that differs from the clean one only by an O atom or an added H. r²SCAN relaxed the likeliest forms, and any that were built by rule, with the charge 0 or −1 when bare and 0 with the passivant. For the bare neutral, HSE06 also had three starts with the O pushed 0.45 Å aside. HSE06 relaxed the lowest of them, and further starts. Each charge's lowest state was then solved again with a free spin and a search for lower electronic states. A charge counts only if it stays at the defect, and its periodic images are removed by this study's own solution of Komsa and Pasquarello's model for layered dielectrics. The single points are only of the charges that HSE06 holds. So small a cell can't show a shallow level. A layer's band edges are calculated apart, in the same functional on a k-mesh, and lined up by the potential at its inner atoms. They are the bulk material's, and lack a thin layer's confinement, though a monolayer's are those of the lone sheet. A crystal's have r²SCAN's shift from spin–orbit coupling, which nothing else has, and a glass's lie in the tails of its bands. No energy has vibrations or temperature.", "known_errors": "Against 10 measured activation energies of H₂'s reaction with dangling bonds and of the H's loss, with zero-point terms, HSE06 was 0.35 eV off on average (16% of their size). That missed our marks, but beat predicting no change between like cases. The others' mean misses were: HISS 0.36 eV (17%), r²SCAN 0.39 eV (18%). At the Si and Ge of a channel, its barriers counted from H₂ in the gas were on average 0.33 eV too low (21%), and its energies to free an H atom 0.48 eV too high (18%). Some of the measured barriers count from H₂ dissolved in the oxide, which could move that first error by 0.1 eV (6%) either way. Those are all in Si, SiGe, SiC or SiO₂, and no other material's, passivant's or step's energy was checked. r²SCAN's anharmonic X–H stretches were on average 2.6% from 12 measured ones, some of them on free surfaces. That failed our check, as it did no better between like cases than predicting no change. Against 10 measured levels of dangling bonds at Si and SiC under SiO₂, HSE06 was 0.58 eV off on average (28% of the gap). That failed our check, as it did no better between like cases than predicting no change. On Si its +1/0 levels were on average 0.31 eV too low (28%), and its 0/−1 levels 0.13 eV too high (12%). On SiC those of a C adatom over a second-layer C, which may not be the measured centre, were 2.01 eV too high (62%). Against 46 measured levels of main-group defects in bulk crystals, placed in the middle of such stacks' channels, HSE06 gave a value for 43, and was 0.13 eV off on average (7% of the gap). That missed our marks, but beat predicting no change between like cases. Against 24 measured levels of transition metals placed likewise, HSE06 was 0.18 eV off on average (13% of the gap). That passed our check. Against 9 measured levels in insulators, which are less surely assigned, HSE06 gave a value for 7, and was 0.54 eV off on average (8% of the insulator's calculated gap), mostly too low. That missed our marks, but beat predicting no change between like cases. Against 36 measured valence offsets at insulators, HSE06 was 0.73 eV off on average (36% of their size), mostly too low. That missed our marks, but beat predicting no change between like cases. HSE06's isotropic hyperfine couplings were a median of 22% from 9 measured ones. That missed our marks, but beat predicting no change between like cases. A 4×4 k-mesh moved r²SCAN's formation energies of seven defects by up to 0.03 eV (about 1%) in a stack on Si that is 12 Å wide, and a Si vacancy's by 0.18 eV (about 5%) in one of 11 Å. The search for forms had one round unless the method says two, and it can miss a lower one, above all in a glass. After one round, a harder search put some charge over 0.1 eV lower in r²SCAN in 18 of 70 random defects, by 0.55 eV on average (19% of those formation energies) and up to 1.3. After two, a third round did so in 8 of 50 others, by 0.47 eV on average (23% of those formation energies) and up to 1.0. A state with fewer than two unpaired electrons had our DFT code's light search for lower electronic states, and its standard one lowered none of 180 such states. In 139 defects, VASP's r²SCAN levels on the same structures differed by 0.02 eV on average (0.8% of the first layer's HSE06 gap). In 73 cases drawn at random, a wider search from another seed found a passivated form over 0.1 eV lower in r²SCAN for 21, by up to 3.44 eV (74% of its binding energy). In 69 cases, VASP's r²SCAN binding energy on the same structures differed by 0.03 eV on average (0.5%).", "notes": ["Bare: In HSE06's charge −1 the whole sheet has slid along the film, as only so small a cell allows. That is in its energy.", "Bare: None of the other charges that were tried gave HSE06 a deep level in that range. This cell can't show a shallow level.", "Bare: The defect may have further levels in its own layer's wider gap, since a charge whose orbital lies in the bands of monolayer WSe₂ can't be kept on it here.", "With the passivant: In r²SCAN charge 0 lies 0.11 eV lower, by its relaxation alone, once the defect has moved to a site nearby, which isn't counted here.", "With the passivant: No other charge was run, as no form had an orbital at the defect that could take one in that range. This cell can't show a shallow level.", "With the passivant: The defect may have further levels in its own layer's wider gap, since a charge whose orbital lies in the bands of monolayer WSe₂ can't be kept on it here.", "With the passivant: In charge 0 it lies 0.9 Å into the amorphous Al₂O₃ from interface 2, monolayer WSe₂ over amorphous Al₂O₃."], "conventions": "Edges, levels and orbitals count from each functional's own valence edge of monolayer WSe₂, where that layer comes nearest to the bare defect. A built-in field makes that edge vary with depth, which moves any energy that changes the charge. A binding energy is what it takes to remove the passivant, and a reaction energy is negative where passivation gives energy off. An energy at an edge or at mid-gap has the Fermi level there in monolayer WSe₂, and each defect in its lowest held charge. Atoms keep their numbers in the clean stack, added ones follow those, and z runs across the layers. Each near atom is at its periodic image nearest the defect, so a bond may cross the cell's edge. An IAO charge is an atom's charge in our DFT code's intrinsic atomic orbitals.", "band_edges_eV": {"HSE06": {"monolayer WSe₂": {"valence": 0.0, "conduction": 1.75}, "amorphous Al₂O₃": {"valence": -2.24, "conduction": 3.2}}, "HISS": {"monolayer WSe₂": {"valence": 0.0, "conduction": 1.82}, "amorphous Al₂O₃": {"valence": -2.83, "conduction": 3.68}}, "TASK": {"monolayer WSe₂": {"valence": 0.0, "conduction": 1.49}, "amorphous Al₂O₃": {"valence": -1.7, "conduction": 4.42}}, "r²SCAN": {"monolayer WSe₂": {"valence": 0.0, "conduction": 1.41}, "amorphous Al₂O₃": {"valence": -1.57, "conduction": 2.73}}}, "reaction_energy_at_mid-gap_eV": {"exchanging atoms with F₂ molecules and O₂ molecules": {"HSE06": -1.55, "HISS": -1.68, "r²SCAN": -1.44}}, "effect on the gap of monolayer WSe₂": {"bare, it has the charge −1 across the gap, as a fixed charge or an ionised acceptor; with the passivant, it is neutral across the gap": ["HSE06", "HISS", "r²SCAN"]}, "lowest_held_charges_as_the_Fermi_level_rises_through_that_gap": {"bare": {"HSE06": ["−1"], "HISS": ["−1"], "TASK": ["−1"], "r²SCAN": ["−1"]}, "passivated": {"HSE06": ["0"], "HISS": ["0"], "r²SCAN": ["0"]}}, "charge_transition_levels_eV": {"bare": "No deep level was found.", "passivated": "No deep level was found."}, "agreement_of_the_functionals": {"all_give_the_reaction_with_the_elements_one_sign": true, "all_give_one_effect_on_the_gap": true}, "bare_at_mid-gap_in_HSE06": [{"charge": "−1", "net_spin_moment_mu_B": 0, "atoms": [{"atom": "O162", "bonds_angstrom": {"H218": 0.964, "Al68": 1.892, "Al80": 1.987}, "bond_angles_degrees": [107.0, 113.3, 136.0], "iao_charge": -0.76, "iao_charge_in_the_clean_stack": -0.67}, {"atom": "Al88", "bonds_angstrom": {"O200": 1.741, "O171": 1.763, "O165": 1.766, "O153": 1.913}, "bond_angles_degrees": [100.7, 101.8, 103.5, 106.2, 118.1, 123.1], "iao_charge": 1.32, "iao_charge_in_the_clean_stack": 1.32}, {"atom": "O135", "bonds_angstrom": {"Al95": 1.821, "Al57": 1.841, "Al102": 1.845}, "bond_angles_degrees": [100.0, 104.4, 105.5], "iao_charge": -0.89, "iao_charge_in_the_clean_stack": -0.86}], "new_bonds_angstrom": {"Al62–O122": 1.84, "Al80–O162": 1.99, "Al88–O153": 1.91, "Al99–O123": 2.1}, "broken_bonds_angstrom": {"Al88–O135": 2.46}, "largest_move_of_a_host_atom_angstrom": {"within 5 Å": 2.55, "beyond": 0.76}, "included_correction_for_periodic_images_eV": 0.11}], "passivated_in_HSE06": [{"charge": "0", "net_spin_moment_mu_B": 0, "atoms": [{"atom": "F221", "bonds_angstrom": {"Al68": 1.699}, "iao_charge": -0.62}, {"atom": "O161", "bonds_angstrom": {"H218": 0.958, "Al60": 1.743}, "bond_angles_degrees": [124.6], "iao_charge": -0.84, "iao_charge_in_the_clean_stack": -0.87}, {"atom": "H219", "bonds_angstrom": {"O134": 1.022}, "iao_charge": 0.39, "iao_charge_in_the_clean_stack": 0.37}], "new_bonds_angstrom": {"Al68–F221": 1.7, "O134–H219": 1.02, "O161–H218": 0.96}, "broken_bonds_angstrom": {"O161–H219": 1.52}, "largest_move_of_a_host_atom_angstrom": {"within 5 Å": 2.56, "beyond": 0.59}, "included_correction_for_periodic_images_eV": 0.0, "near_atoms_angstrom": {"F221": [0.0, 0.0, 0.0], "Al68": [0.26, -0.41, -1.63], "H218": [-2.53, 0.2, 0.27], "O166": [-0.39, 1.35, -2.15], "O187": [-0.95, -1.74, -1.82], "O195": [1.53, -1.8, -1.35], "O122": [2.16, 1.6, -1.01], "Se3": [0.41, -1.71, 2.51], "Se5": [-1.24, 1.16, 2.55], "Al82": [0.89, 2.57, -1.66], "O161": [-3.12, 0.87, -0.09], "Se11": [2.06, 1.14, 2.5], "H219": [-2.57, 2.29, -0.11], "Al101": [0.22, -3.1, -1.87], "O196": [0.94, -0.4, -3.52], "H220": [-1.52, 3.51, -0.47], "Al67": [-2.54, -1.61, -2.66], "O134": [-2.47, 3.27, -0.37], "Al60": [-4.25, 0.59, -1.39]}}], "run_times": ["r²SCAN relaxation in our DFT code, 8 runs (219 to 220 atoms): 133 to 987 s each on 16 vCPUs (AMD EPYC, Intel Xeon).", "search of the defect's forms with the learned potential PET-MAD, 2 runs (219 atoms): 182 to 253 s each on 16 vCPUs (Intel Xeon).", "r²SCAN single point with a search for lower states in our DFT code, 2 runs (219 to 220 atoms): 315 to 331 s each on 16 vCPUs (AMD EPYC).", "r²SCAN rough single points on the proposed forms in our DFT code, 4 runs (219 atoms): 31 to 127 s each on 16 vCPUs (AMD EPYC 9755, Intel Xeon 6975P-C).", "HSE06 relaxation in our DFT code (220 atoms): 34 s on one H200.", "HSE06 single point with a search for lower states in our DFT code (220 atoms): 45 s on one H200.", "HSE06 relaxation in our DFT code, 3 runs (219 atoms): 1,214 to 4,950 s each on 16 vCPUs (AMD EPYC, Intel Xeon, Intel Xeon Platinum 8124M).", "HSE06 single point with a search for lower states in our DFT code (219 atoms): 1,795 s on 32 vCPUs (AMD EPYC 9755).", "HSE06 relaxation in our DFT code, 4 runs (219 atoms): 24 to 81 s each on one H100.", "HISS single point with a search for lower states in our DFT code (219 atoms): 863 s on 32 vCPUs (AMD EPYC).", "HISS single point with a search for lower states in our DFT code, 2 runs (219 to 220 atoms): 63 to 72 s each on one H100.", "TASK single point with a search for lower states in our DFT code, 2 runs (219 to 220 atoms): 278 to 304 s each on 16 vCPUs (AMD EPYC).", "r²SCAN relaxation in our DFT code, 5 runs (219 to 220 atoms): 19 to 34 s each on one H100.", "r²SCAN single point with a search for lower states in our DFT code (219 atoms): 20 s on one H100.", "HSE06 single point with a search for lower states in our DFT code (219 atoms): 46 s on one H100."]}